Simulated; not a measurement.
{"formula": "YAgZn4", "space_group": "F-43m", "property": "optical response and colour of a metal", "method": {"name": "r²SCAN", "program": "dft", "known_error": "In our tests on 21 metals, its reflectance near 633 nm missed the measured one by 4 percentage points in the median, but by 19 to 28 in copper, TiN and AuAl₂, and in an earlier test by 38 in VN."}, "notes": ["The spectrum is that of independent particles, without local fields or spin–orbit coupling. The free electrons' damping isn't calculated, but taken as 0.1 eV. The transitions between bands are smeared by 0.1 eV, and their lifetimes, which would smooth peaks and dips, are left out.", "A reflectance is a flat surface's at normal incidence, and the colour is that of its mirror reflection in daylight. They and ε are means over polarisations. The film is free-standing and has that mean ε, and the sunlight is AM1.5G. The sphere is far smaller than the wavelength, and a value for a range is a mean over photon energy.", "The lowest plasmon is taken as the first energy at which ε₁ rises through zero with an ε₂ under 2, or under 5 if that zero is sharp. The strongest peak of energy loss can lie far higher. Over 8 eV ε₁ often grazes zero, so the plasmon can be many eV wide, and another zero could have counted. Its energy hasn't been tested against measurement."], "values": {"unscreened_plasma_energy_of_free_electrons_eV": 5.38, "lowest_plasmon_eV": 11.81, "interband_onset_eV": null, "reflectance_percent": {"450 nm": 58, "550 nm": 69, "633 nm": 68, "650 nm": 69}, "permittivity_at_633_nm": {"ε1": -13, "ε2": 24}, "interband_ε2": {"0.5 eV": 73, "0.75 eV": 32, "1 eV": 18, "1.25 eV": 29, "1.5 eV": 40, "2 eV": 23, "3 eV": 12, "5 eV": 5.3}, "plasmonic_quality_−ε1/ε2_at_633_nm": 0.53, "colour_CIELAB": {"L*": 86, "a*": -3, "b*": 8, "C*": 9}, "sunlight_absorbed_by_an_opaque_piece_percent": 34, "daylight_through_a_10_nm_film_percent": 20, "absorption_of_a_small_sphere_in_water_um2_per_um3": {"400 to 700 nm": 16, "700 to 1350 nm": 4.2}, "mean_interband_ε2_from_800_to_2500_nm": 33}, "structure": {"cell": {"a": 7.431}, "sites": [["Y", "4a", 0, 0, 0], ["Ag", "4c", 0.25, 0.25, 0.25], ["Zn", "16e", 0.6252, 0.6252, 0.6252]], "relaxed_in": "r²SCAN", "starting_structure": "a calculated one from the Alexandria database"}, "ground_state": {"method": "r²SCAN", "program": "dft", "energy_above_hull_meV_per_atom": 112, "magnetic_order": "none"}, "notes_on_the_results": {"notes": ["The mean ε₁ first rises through zero at 1.13 eV, but with an ε₂ of 26 that is too damped to count as a plasmon. The lowest zero that is sharp, or has little loss, is the plasmon at 11.81 eV.", "Up to 8 eV, the mean ε₂ of the transitions between bands has a local peak of 44 at 1.6 eV. It is already over 1 at 0.3 eV, the lowest energy that is looked at, so no onset is given. A clear window, in which it stays under 1 just above the plasmon, is looked for only where the plasmon lies under 5 eV.", "The absorption of a small sphere of it in water has no strong, clear peak between 0.5 and 5 eV, but rises to 98 μm² per μm³ by 5 eV. The sphere's plasmon needs ε₁ near −3.5 and a small ε₂."]}, "run_times": {"this_property": ["r²SCAN single point with independent-particle optics (6 atoms, 8×8×8 k-mesh, 76 bands, k·p interpolation between the k-points): 36 s on 4 vCPUs (Intel Xeon)."]}}